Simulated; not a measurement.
{"formula": "BiCuIO6", "space_group": "C2/c", "property": "band gap", "method": {"name": "HSE06, without phonons or spin–orbit coupling, but for the values that name the coupling", "program": "dft", "known_error": "In our tests on nine magnetic oxides of copper, HSE06's gap was always wider than the measured one, by 1.4 eV on average."}, "notes": ["HSE06's band edges were sought on its k-mesh, at points where the ground state's bands lie at or near their edges, and where its own levels pointed to a narrower gap. So a place that symmetry doesn't fix is usually taken from those bands, and is only rough.", "Excitations within a partly filled d shell can absorb light far below this gap.", "That is with the moments along c, and is only an estimate, since a magnet's band edges may be other states in the two methods.", "Coordinates of k are in the reciprocal axes of the conventional cell.", "The remaining notes are on the crystal's structure and ground state.", "r²SCAN can choose the wrong magnetic order, or give one to a crystal that really has none."], "caution": "The crystal's structure or ground state is in some doubt; see the notes after the results.", "values": {"band_gap_eV": 2.95, "gap_type": "indirect", "valence_top_at": "near k = (0.5, 0, −0.5)", "conduction_bottom_at": "zone-boundary point k = (0.5, 0.5, 0)", "least_direct_gap_eV": 3.18, "least_direct_gap_at": "zone-boundary point k = (0.5, 0.5, 0)", "band_gap_with_spin_orbit_eV": 2.89, "sizes_of_the_largest_moments_within_atomic_spheres_μB": {"Cu": 0.77}}, "structure": {"cell": {"a": 5.383, "b": 8.832, "c": 9.851, "beta": 91.82}, "sites": [["Bi", "4a", 0, 0, 0], ["Cu", "4e", 0, 0.326, 0.25], ["I", "4e", 0, 0.6613, 0.25], ["O", "8f", 0.1279, 0.4988, 0.3589], ["O", "8f", 0.1482, 0.1984, 0.8671], ["O", "8f", 0.2006, 0.1692, 0.3494]], "relaxed_in": "r²SCAN", "starting_structure": "a calculated one from the Alexandria database"}, "ground_state": {"method": "r²SCAN", "program": "dft", "energy_above_hull_meV_per_atom": 6, "band_gap_eV": 0.99, "band_gap_with_spin_orbit_eV": 0.93, "magnetic_order": "antiferromagnetic", "kind_of_order_is_decided_in_this_method": false}, "notes_on_the_results": {"notes": ["The gap with spin–orbit coupling is HSE06's, less the 0.06 eV that the coupling takes from the gap in r²SCAN on this structure.", "The coupling changes the ground state's gap by at most a third, and on average narrows its direct gaps by under a third of the least one, so the bands are taken not to be inverted by it.", "The remaining notes are on the crystal's structure and ground state.", "The crystal's relaxation began in space group P-31c with 18 atoms in the primitive cell, and didn't keep that symmetry.", "Against the structure on which the magnetic orders were first compared, the lowest one's relaxation strains the crystal by up to 3.5% and shifts atoms by up to 0.15 Å."]}, "run_times": {"this_property": ["HSE06 single point with band energies (18 atoms, 32 k-points, bands at 4 k-points, spin-polarised): 37 s on 16 vCPUs (AMD EPYC)."]}}